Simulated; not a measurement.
{"subject": "Diffusion of one Ni adatom on Co(0001) under 3% of biaxial tension", "series": ["Adatoms on Co(0001) under 3% of biaxial tension, in which the adatom changes", "Ni adatoms on Co(0001), under strain, in which the biaxial strain changes"], "substrate": "The cell has Co₆₄ and one adatom, in 10.36 × 10.36 Å at 60°, and is 22.0 Å high. It was cut from the hcp crystal (a = 2.516 Å in RPBE, and r²SCAN+rVV10's c/a of 1.626), with close-packed rows along x, and its lowest 32 atoms are held. In RPBE the slab's moments of over 0.3 μB are all parallel. The clean slab was relaxed in each semilocal method, also from one random shake, which found nothing lower by over 0.02 eV. No other reconstruction was tried, whatever the real face does.", "method": {"RPBE": "Plane-wave PAW in the DFT code, with a cutoff of 420 eV (the middle of a smooth one), 3 × 3 k-points centred on Γ, Gaussian smearing of 0.15 eV extrapolated to zero, and a dipole correction. Spin is collinear, with a free moment. Each site and saddle is converged to 0.03 eV/Å on DFT's own forces, and each saddle's DFT curvature along its path is negative or nearly zero, unless a doubt says otherwise. Forces had an SCF tolerance of 1e-6 eV an atom, which is looser than the default. Each energy had the default, and the program's search for lower electronic states. In a magnetic slab that search keeps the order of the slab's moments.", "r²SCAN+rVV10": "Converged in the same way at its own lattice constant (-2.1%), with a cutoff of 510 eV. Its points began at RPBE's, and it had no search of its own for other sites or paths.", "search": "The learned potential PET-OMat-S v1.0.0, corrected to this case's 12 RPBE points, proposed the structures. From 6 unlike places it found 2 sites and traced 2 paths between sites, and 4 exchanges with one surface atom, of which DFT followed the lowest if it came within about 0.6 eV of the hops. Every energy here is DFT's, but which sites a saddle joins, and the stability of each point in other directions, rest on that corrected potential. An exchange that DFT didn't follow can still end far below the adatom's lowest site.", "left_out": "The energies have no zero-point or thermal part, and no spin–orbit coupling. The cell is neutral, and the surface has no defects but those named."}, "known_errors": ["No measurement on a strained, capped, alloyed or partly covered metal was compared. Against 87 measured barriers on flat faces, mostly of metals, r²SCAN+rVV10's median error is 26% (0.08 eV), more often too high than too low, which misses our mark of 20%. Between cases that share an adatom or a substrate and differ by over 0.1 eV, it has the right order in 169 of 186 pairs, with a mean error of 47% of the mean difference. The measurements have errors too, and those of different laboratories sometimes differ severalfold. On the 67 that all three have, the median errors are 25% in r²SCAN+rVV10, 26% in PBEsol and 19% in RPBE.", "Against 26 measured adsorption energies of metal atoms, nearly all on metals, r²SCAN+rVV10's median error is 26% (0.53 eV; always guessing the measured median gives 15%), and it binds too strongly in 21. That misses our mark of 10%.", "A harder search from other starts, begun on another potential, was made for 24 random cases of this sort. It changed none of 31 barriers by over 0.03 eV, and 2 more had a value in only one of the searches. Rearranged structures are only met by chance, and it met one over 0.1 eV below the usual search's lowest in 1 of those cases. In one its lowest site was 1.6 eV (20%) higher.", "In 15 random cases on flat metals, two more layers with a finer k-mesh and more vacuum changed barriers by a mean of 0.01 eV (2% of their mean size) and at most 0.03 eV, and adsorption energies by a mean of 0.04 eV (1% or less of their mean size) and at most 0.14 eV. In 1 case the larger cell gave no barrier. In one more the two cells' lowest sites were unlike structures, 2.8 eV apart.", "In 11 random cases on flat metals, a wider cell changed barriers by a mean of 0.01 eV (3% of their mean size) and at most 0.07 eV, and adsorption energies by a mean of 0.04 eV (1% of their mean size) and at most 0.11 eV. In one more the two cells' lowest sites were unlike structures, 1.1 eV apart."], "meanings": "An adsorption energy is from the clean slab and the free atom, and is negative where the atom binds. A barrier for hopping is the highest saddle on the lowest route that was found from the adatom's lowest site to a copy of it, less that site's energy. A structure counts as rearranged, and not as a site, if an atom of the slab has left its place, or if the adatom lies over 2 Å below where it would touch the slab from above (by covalent radii).", "energies_eV": {"barrier for hopping, in the easiest direction": {"RPBE": 0.153, "r²SCAN+rVV10": 0.056}, "adsorption energy": {"RPBE": -3.329, "r²SCAN+rVV10": -3.788}}, "rates_per_second": {"about": "At 25, 100, 250 and 400 °C, for crossing one copy of that saddle from the site that its barrier counts from, by transition-state theory with no tunnelling or recrossing. Every method takes RPBE's prefactors, which treat the adatom alone, on a held slab, as a quantum harmonic oscillator. The prefactors haven't been checked against measurements, and an error of 0.1 eV in a barrier changes a rate 49-fold at 25 °C and 5.6-fold at 400 °C.", "hopping, in the easiest direction": {"prefactor": "2.7e12, 2.7e12, 2.7e12, 2.7e12 (from vibrations of 3.2, 3.2 and 6.2 THz at the site, and 3.9 and 6.1 THz across the saddle)", "RPBE": "7.1e9, 2.3e10, 9.1e10, 1.9e11", "r²SCAN+rVV10": "3.1e11, 4.8e11, 7.8e11, 1.0e12"}}, "routes_in_RPBE": {"barrier for hopping, in the easiest direction": "Routes of this height span the whole plane. On the corrected potential one of them has 2 moves, of 1.5 and 1.5 Å, and advances by (-1.3, -2.2) Å."}, "sites_and_saddles_in_RPBE": {"lowest site": {"place": "an hcp hollow (above an atom of the second layer)", "nearest_neighbours_A": "3 Co at 2.32", "height_over_the_clean_slab's_outermost_atom_A": 1.74, "most_displaced_atom_of_the_slab": "Co, by 0.07 Å", "adatom's_Bader_charge_e": -0.08, "adatom's_Hirshfeld_moment_muB_along_the_top_layer's": 0.97, "change_in_the_work_function_eV": -0.3, "atoms_around_the_adatom_A": "Ni 0.00 0.00 0.00; Co -1.35 -0.78 -1.71; Co 1.35 -0.78 -1.71; Co 0.00 1.56 -1.71; Co 0.00 -2.99 -1.72; Co -2.59 1.50 -1.72; Co 2.59 1.50 -1.72; Co 0.00 0.00 -3.64"}, "saddle of the hop": {"energy_over_the_lowest_site_eV": 0.153, "place": "a bridge", "nearest_neighbours_A": "2 Co at 2.27, 1 Co at 2.61", "height_over_the_clean_slab's_outermost_atom_A": 1.74, "most_displaced_atom_of_the_slab": "Co, by 0.13 Å", "adatom's_Bader_charge_e": -0.09, "adatom's_Hirshfeld_moment_muB_along_the_top_layer's": 0.97, "change_in_the_work_function_eV": -0.3, "adatom's_rough_share_of_the_motion_along_the_path": 0.95, "atoms_around_the_adatom_A": "Ni 0.00 0.00 0.00; Co -1.43 0.17 -1.75; Co 1.43 0.17 -1.75; Co 0.00 -2.03 -1.65; Co 0.00 2.35 -1.68; Co -2.60 -2.08 -1.74; Co 2.60 -2.08 -1.74; Co 0.00 0.91 -3.65; Co -2.61 2.42 -1.74; Co 2.61 2.42 -1.74; Co -1.29 -1.33 -3.67; Co 1.29 -1.33 -3.67"}, "other site 1": {"energy_over_the_lowest_site_eV": 0.114, "place": "an fcc hollow (above no atom of the second layer)", "nearest_neighbours_A": "1 Co at 2.32, 2 Co at 2.33", "height_over_the_clean_slab's_outermost_atom_A": 1.75, "most_displaced_atom_of_the_slab": "Co, by 0.08 Å", "adatom's_Bader_charge_e": -0.09, "adatom's_Hirshfeld_moment_muB_along_the_top_layer's": 0.93, "change_in_the_work_function_eV": -0.29, "atoms_around_the_adatom_A": "Ni 0.00 0.00 0.00; Co 1.35 0.78 -1.72; Co 0.00 -1.57 -1.72; Co -1.36 0.78 -1.72; Co 2.58 -1.49 -1.74; Co 0.00 2.98 -1.74; Co -2.59 -1.49 -1.74; Co 1.29 -0.75 -3.67; Co 0.00 1.49 -3.67; Co -1.30 -0.75 -3.67"}}, "clean_surface": {"work_function_eV": {"RPBE": 4.61, "r²SCAN+rVV10": 4.91}, "top_layer's_d_band_centre_from_the_Fermi_level_eV": {"RPBE": {"Co": -1.32}}, "largest_Hirshfeld_moment_of_an_atom_muB": {"RPBE": 1.84, "r²SCAN+rVV10": 1.9}}, "free_atom": {"moment_muB": {"RPBE": 2.0, "r²SCAN+rVV10": 2.0}}, "run_times": ["r²SCAN+rVV10 relaxation of a bulk metal in the DFT code (2 atoms): 14 s on 8 vCPUs (AMD EPYC).", "r²SCAN+rVV10 relaxation of a clean slab (64 atoms): 329 s on 16 vCPUs (AMD EPYC).", "RPBE relaxation of a bulk metal in the DFT code (2 atoms): 13 s on 8 vCPUs (AMD EPYC).", "RPBE relaxation of a clean slab, 2 runs (64 atoms): 28 to 183 s each on 16 vCPUs (AMD EPYC).", "search for sites and paths on the learned potential PET-OMat-S v1.0.0 (65 atoms): 142 s on 8 vCPUs (AMD EPYC).", "RPBE single points that steer the search in the DFT code, 3 runs (65 atoms): 123 to 173 s each on 16 vCPUs (Intel Xeon).", "search for sites and paths on the learned potential PET-OMat-S v1.0.0, corrected to the DFT points so far, 2 runs (65 atoms): 99 to 165 s each on 8 vCPUs (AMD EPYC).", "RPBE points that settle a minimum, and its search for lower states, in the DFT code, 2 runs (65 atoms): 321 to 575 s each on 16 vCPUs (Intel Xeon).", "RPBE points that settle a saddle, and its search for lower states, in the DFT code (65 atoms): 188 s on 16 vCPUs (AMD EPYC).", "RPBE single point of a clean slab, with the search for lower states, in the DFT code (64 atoms): 162 s on 16 vCPUs (AMD EPYC).", "RPBE states of a free atom in the DFT code (1 atoms): 18 s on 8 vCPUs (AMD EPYC).", "RPBE single points for the adatom's vibrations in the DFT code, 2 runs (65 atoms): 440 to 516 s each on 16 vCPUs (AMD EPYC 9755, Intel Xeon Platinum 8488C).", "r²SCAN+rVV10 single point of a clean slab, with the search for lower states, in the DFT code (64 atoms): 277 s on 16 vCPUs (AMD EPYC).", "r²SCAN+rVV10 states of a free atom in the DFT code (1 atoms): 150 s on 8 vCPUs (AMD EPYC).", "r²SCAN+rVV10 points that settle a minimum, and its search for lower states, in the DFT code, 2 runs (65 atoms): 456 to 466 s each on 16 vCPUs (AMD EPYC).", "r²SCAN+rVV10 points that settle a saddle, and its search for lower states, in the DFT code (65 atoms): 635 s on 16 vCPUs (AMD EPYC)."]}